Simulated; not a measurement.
{"formula": "PbBeF4", "space_group": "Pnma", "property": "surface energy and band edges", "of": {"face": "(2 1 0)", "termination": "F, with Pb at 0.70 Å beneath it as cut"}, "method": {"name": "r²SCAN+rVV10 on a slab", "program": "dft"}, "notes": ["The slab is bare and stoichiometric. A learned potential (PET-OMat) chose its cut and starting positions, from which r²SCAN+rVV10 relaxed it, with its middle held.", "The values leave out spin–orbit coupling.", "The remaining notes are on the crystal's structure and ground state.", "Without spin–orbit coupling, the gap in r²SCAN+rVV10 of a halide of Tl or Pb is typically about 10% too narrow.", "With spin–orbit coupling a gap in r²SCAN+rVV10 is usually too narrow, so it needn't be nearer the real one than the gap without."], "caution": "Some of these results are doubtful; see the notes after them.", "values": {"surface_energy_J_per_m2": null, "ionisation_energy_eV": null, "electron_affinity_eV": null}, "structure": {"cell": {"a": 8.736, "b": 5.334, "c": 6.996}, "sites": [["Pb", "4c", 0.2428, 0.25, 0.2512], ["Be", "4c", 0.0584, 0.25, 0.764], ["F", "4c", 0.1328, 0.25, 0.5622], ["F", "4c", 0.2003, 0.25, 0.9021], ["F", "8d", -0.0329, 0.0091, 0.7954]], "relaxed_in": "r²SCAN+rVV10", "starting_structure": "a calculated one from the Materials Project", "slab": {"atoms": 144, "thickness_A": 20.3, "surface_cell": {"a": 7.0, "b": 13.79, "gamma": 90.0}}}, "ground_state": {"method": "r²SCAN+rVV10", "program": "dft", "energy_above_hull_meV_per_atom": 58, "magnetic_order": "none"}, "notes_on_the_results": {"notes": ["More than 3.5 Å below the face, neighbouring atoms move 1.3 Å against each other as the slab relaxes, so it may no longer be a piece of this crystal. So its figures are unreliable, and none is given as a value.", "The cut breaks 4.1 Be–F (1.53 Å) bonds per nm², besides 12.4 Pb–F (2.90 to 2.91 Å) contacts, for the two new faces together.", "The remaining notes are on the crystal's structure and ground state.", "The crystal's relaxation moved far from the starting structure.", "The crystal lies 58 meV per atom above another structure of this formula, one built by analogy with a form of SrBeF₄, in space group P2_1/c."], "on_the_method": {"known_error": "None applies, since it gives no value."}}, "run_times": {"this_property": ["The learned potential PET-OMat, first guess at the structure, which DFT may not use (24 atoms): 9 s on 4 vCPUs (Intel Xeon).", "The learned potential PET-OMat, screening and relaxations of candidate slabs, 3 runs (at most 128 atoms): from 3.3 min (1 face) to 14 min (13 faces) on 16 vCPUs, summing to 21 min.", "r²SCAN+rVV10 relaxation in a fixed cell, 10 runs (cell with vacuum): from 44 s (72 atoms, 9 k-points, 7 steps) to 4.5 min (144 atoms, 6 k-points, 17 steps) on 16 vCPUs (Intel Xeon), summing to 23 min.", "r²SCAN+rVV10 single point, 10 runs (cell with vacuum): from 30 s (72 atoms, 6 k-points) to 1.9 min (120 atoms, 6 k-points) on 16 vCPUs (Intel Xeon), summing to 9.5 min.", "r²SCAN+rVV10 single point, 4 runs: from 19 s (24 atoms, 48 k-points) to 64 s (48 atoms, 6 k-points, cell with vacuum) on 4 vCPUs (Intel Xeon), summing to 2.0 min.", "r²SCAN+rVV10 single point with band energies, 5 runs (cell with vacuum): from 83 s (72 atoms, 12 k-points, bands at 22 k-points) to 3.9 min (144 atoms, 6 k-points, bands at 14 k-points) on 16 vCPUs (Intel Xeon), summing to 13 min.", "r²SCAN+rVV10 single point with band energies (24 atoms, 24 k-points, bands at 1 k-point): 14 s on 4 vCPUs (Intel Xeon).", "HSE06 single point with band energies (24 atoms, 24 k-points, bands at 2 k-points): 21 s on 16 vCPUs (Intel Xeon).", "HSE06 single point (48 atoms, 6 k-points, cell with vacuum): 98 s on 16 vCPUs (Intel Xeon).", "Together these used 19 vCPU-hours.", "These runs were for 5 cuts of its faces together."]}}